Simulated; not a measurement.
{"fragment": "Ti(CH3)Cl2", "formula": "TiCH3Cl2", "face": "TiN(100)", "about": "Part of a network of reactions for the thermal atomic layer deposition of TiN on itself. The slab was cut from the crystal at rev-vdW-DF2's lattice (a = 4.230 Å), and is 6.4 Å thick, with its lowest 50% of atoms held and N and Ti outermost. In rev-vdW-DF2 it had the lowest surface energy of 6 endings with the film's own formula, of 6 low-index faces that aren't polar, each in its smallest cell. In rev-vdW-DF2's tests of this slab with Cl, CO and an adatom, a finer k-mesh than the energies' moved an energy of adsorption by up to 0.03 eV (1.4%), a wider cell (where the site was the same) by 0.010 eV (0.5%), and more held layers by 0.12 eV (6.2%), where the percentages are of those energies' mean size. Its low work function can bring the program's warning of density in the vacuum, but 7.5 Å more vacuum moved the energies of NH₃, NH₂ and Br by under 0.001 eV (0.1% of their binding). Vibrations are taken on a rigid slab, so by the reduced mass the stretch of a bond to one of its N, other than H's, can be a quarter or more too low.", "method": "Plane-wave PAW DFT. rev-vdW-DF2 made the structures and vibrations, from starts that learned potentials proposed, and r²SCAN+rVV10, optB88-vdW and RPBE are single points on those structures. optB88-vdW is close kin to rev-vdW-DF2, so their agreement shows little, and RPBE has no dispersion, so it binds large fragments too weakly. A star marks what is adsorbed. Each fragment is alone in its cell on a clean face, where a film that grows is crowded and rough. Energies are electronic, with no zero-point energy unless they say so. The slab is Ti48N48, with its lowest 48 atoms held, in a cell of 1.07 nm² by 25 Å, with a dipole correction. Its k-mesh is 2×2 shifted for structures and 3×3 for energies, which are extrapolated from a Gaussian smearing of 0.2 eV. Each energy had a search for lower electronic states. rev-vdW-DF2's also tested for a magnet, and the other methods have spin only where it found one. Free molecules and solids were relaxed in rev-vdW-DF2 too, in cells and meshes of their own, and each method has one cutoff for them and the slab. Atoms count as bonded within 1.22 times the sum of their covalent radii plus 0.1 Å, and hollows of different stacking aren't told apart. Wavenumbers are with the slab held still, so by the reduced mass the stretch of a bond to one of its atoms is too low, by up to about half where that atom is much the lighter.", "search": "The learned potential PET-MAD relaxed 112 starts, which were made by docking it at random sites. It then tried 64 changes to the lowest. Another learned potential relaxed 144 more starts. DFT relaxed 2 of the proposed structures.", "known_errors": ["Against 9 binding energies of H, O and small molecules on Ru, Rh and Ir, derived from measurements, the mean absolute error was 0.33 eV (29% of the mean size) in rev-vdW-DF2, 0.49 (43%) in r²SCAN+rVV10, 0.33 (29%) in optB88-vdW and 0.29 (25%) in RPBE. In rev-vdW-DF2, all of them were too strong. RPBE's error is mostly that of NH₃ and two alkanes, which it binds too weakly or not at all. In rev-vdW-DF2, 7 differences between them of over 0.2 eV (0.61 on average) were 25% off, and 100% had the right sign. So rev-vdW-DF2 missed our pass mark (0.2 eV and 25%, with differences under 50% off and 85% right in sign). Trends between faces are barely tested. No measured case had a halogen, a precursor or a large ligand, or was on Mo or a compound.", "In all 26 whole reactions that were checked against tabulated enthalpies (of metal halides, carbonyls and RuO₄), all four methods put the way from the gaseous precursor to the film too far uphill, by a mean 1.6 to 1.9 eV a molecule (47% to 57% of the mean size). Their spread doesn't show this error, and how it's shared among the steps is unknown.", "A random 75 early fragments were searched again, about three times as hard and from another seed. In rev-vdW-DF2 that found a state over 0.1 eV lower (3% of a mean formation energy) in 6 of them, by at most 0.8 eV. The larger ones among them had had about 50 to 65 starts on PET-MAD, where later ones have 112."], "first_starts_that_became_something_else_on_PET-MAD": {"TiCl2* + CH3*": 1}, "formation_energy_eV": {"reaction": "Ti(solid) + CH4(g) + 2 HCl(g) → Ti(CH3)Cl2* + 1.5 H2(g)", "rev-vdW-DF2": -3.81, "r²SCAN+rVV10": -4.22, "optB88-vdW": -4.08, "RPBE": -2.43, "range": "1.79 eV, 49% of their mean size (0.41 eV without RPBE)", "signs": "agree"}, "in_rev-vdW-DF2": {"bonded": "Ti to 1 N and 4 Ti; C to 1 Ti; Cl to 1 Ti (×2)", "bonds_to_the_slab_Å": {"Ti1–N(s)": [1.95], "Ti1–Ti(s)": [2.81, 3.01, 3.01, 3.24], "C2–Ti(s)": [2.46], "Cl6–Ti(s)": [2.69], "Cl7–Ti(s)": [2.68]}, "own_bonds_Å": {"Ti1–C2": 2.12, "C2–H3": 1.11, "C2–H4": 1.1, "C2–H5": 1.11, "Ti1–Cl6": 2.32, "Ti1–Cl7": 2.32}, "bader_charge_e": -0.26, "bader_charges_e": {"Ti1": 1.61, "C2": -0.55, "H3": 0.01, "H4": 0.01, "H5": 0.01, "Cl6": -0.68, "Cl7": -0.68}, "work_function_eV": {"clean": 3.17, "with_it": 3.64}, "d_band_centre_of_the_bonded_atoms_when_clean_eV": 0.79, "largest_move_of_a_slab_atom_Å": 0.15, "wavenumbers_cm-1": "59 73 79 104 120 136 141 203 248 273 348 386 453 539 562 1162 1355 1380 2873 2937 2977", "structure_Å": "Ti1 0.00 0.00 1.99; C2 -2.03 -0.39 2.43; H3 -2.97 -0.61 1.89; H4 -2.23 0.50 3.05; H5 -1.86 -1.27 3.09; Cl6 0.14 2.23 2.61; Cl7 0.97 -2.01 2.61; Ti(s) -1.91 -0.39 -0.03; Ti(s) -0.18 2.20 -0.06; Ti(s) 2.38 0.48 -0.15; Ti(s) 0.67 -2.10 -0.05; N(s) 0.23 0.05 0.06"}, "run_times": ["a search for a fragment's poses with the learned potential PET-MAD (103 atoms): 316 s on 16 vCPUs (AMD EPYC).", "relaxations with a learned potential, and not DFT (103 atoms): 36 s on one shared H100.", "rev-vdW-DF2 relaxation of a slab, 3 runs (96 to 103 atoms): 72 to 1,264 s each on 16 vCPUs (AMD EPYC, Intel Xeon).", "rev-vdW-DF2 single point on a slab, with a search for lower electronic states, 3 runs (96 to 103 atoms): 53 to 339 s each on 16 vCPUs (AMD EPYC, Intel Xeon).", "r²SCAN+rVV10 single point on a slab, with a search for lower electronic states, 2 runs (96 to 103 atoms): 141 to 169 s each on 16 vCPUs (AMD EPYC).", "optB88-vdW single point on a slab, with a search for lower electronic states, 2 runs (96 to 103 atoms): 53 to 121 s each on 16 vCPUs (AMD EPYC, Intel Xeon).", "RPBE single point on a slab, with a search for lower electronic states, 2 runs (96 to 103 atoms): 98 to 125 s each on 16 vCPUs (Intel Xeon).", "rev-vdW-DF2 force constants of an adsorbate by finite differences in the DFT code, 2 runs (103 atoms): 265 to 1,316 s each on 16 vCPUs (AMD EPYC, Intel Xeon)."]}